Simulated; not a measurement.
{"material": "amorphous Si₈₁Al₁₉ oxynitride with 50% N", "family": "silicate glasses and oxynitrides", "design": {"base": "Si", "second": "Al", "second_percent": 19, "third": null, "third_percent": 0, "fourth": null, "fourth_percent": 0, "nitrogen": 50}, "nominal_atomic_percent": {"Al": 7.53, "N": 30.19, "O": 30.19, "Si": 32.09}, "method": "One cell of this glass, which learned potentials quenched from the melt and DFT then relaxed. One cell's values scatter about the glass's. Springs kept the hot anions from pairing. So fast a quench leaves more disorder than a real glass has, and the composition may really crystallise or unmix. VASP then calculated the cells in r²SCAN+rVV10 at one k-point, without spin. A cell counts as relaxed if no force is over 0.15 eV/Å. A learned potential proposes how the ions follow a strain or a field, and directions in which it slides are pinned. That can leave one cell's modulus a fifth too high. The moduli are Voigt's averages, an upper bound. Neighbours are counted within 1.32 times the cation's usual distance to its three nearest anions, and their means are over the cations. The mean bond length averages each kind of bond's median. The formation energy is from the elements' crystals and molecules, whose runs had their own cutoff and k-meshes, with no correction. The electrons' responses are plain r²SCAN's. The spectrum is of independent electrons on a finer mesh, with the empty bands raised by HSE06's shift. Tauc's line is fitted where α is 30,000 to 200,000 per cm, and no gap is given where it ends well below the cells' lowest transitions. The index is at 633 nm, from ε∞ in a finite field, with that spectrum's dispersion.", "check_against_measurements": {"summary": "Against measurements on dense films and bulk glasses of oxides and oxynitrides, this method's mean error, and its root-mean-square error in a change, were: density 1% low and 5% (45 cases); Young's modulus 18% low and 21% (29 cases); index 1% high and 3% (34 cases); dielectric constant κ 3% low and 37% (76 cases); Tauc gap 13% low and 23% (31 cases, and 1 with no value). Over amorphous materials of all sorts, they were 1% high and 2% for 50 bond lengths, and 1% high and 13% for 53 coordination numbers. No formation energy or thermal conductivity was compared.", "properties": {"density": {"bar": "met", "least_change_taken_as_resolved": "12%"}, "Young's modulus": {"bar": "missed, with an error in a change of 21% (23% among films), against a bar of 11% and 64% for predicting no change", "least_change_taken_as_resolved": "26%"}, "refractive index": {"bar": "missed, with an error in a change of 4.1% among films, against a bar of 3.5% and 19% for predicting no change", "least_change_taken_as_resolved": "7%"}, "dielectric constant κ": {"bar": "missed, with an error in a change of 37% (45% among films), against a bar of 15% and 90% for predicting no change", "least_change_taken_as_resolved": "45%"}, "Tauc gap": {"bar": "missed, with an error in a change of 23%, against a bar of 9% and 39% for predicting no change", "least_change_taken_as_resolved": "26%"}, "mean bond length": {"bar": "missed, with an error in a change of 2.7% among films, against a bar of 2% and 22% for predicting no change", "least_change_taken_as_resolved": "4%"}, "mean coordination number": {"bar": "missed, with an error in a change of 13% (15% among films), against a bar of 10% and 69% for predicting no change", "least_change_taken_as_resolved": "17%"}}}, "atoms_in_the_cell": {"Al": 8, "N": 30, "O": 31, "Si": 32}, "density_g_per_cm3": 2.749, "youngs_modulus_gpa": 152.567, "mean_coordination": 4.025, "mean_bond_length_angstrom": 1.721, "formation_energy_ev_per_atom": -1.934, "static_dielectric_constant": 6.642, "refractive_index": 1.775, "tauc_gap_ev": 5.018, "bulk_modulus_gpa": 100.813, "shear_modulus_gpa": 61.136, "electronic_dielectric_constant": 3.086, "hse06_gap_between_levels_at_gamma_ev": 4.756, "failures": [], "structure_from_the_learned_potential": {"cubic_cell_side_angstrom": 10.722, "positions_angstrom": {"Al": [[2.782, 9.011, 4.87], [3.595, 5.991, 4.085], [8.254, 9.684, 3.025], [6.976, 5.943, 4.931], [2.951, 5.841, 7.048], [9.577, 7.408, 9.124], [6.942, 1.99, 1.931], [3.322, 10.6, 10.099]], "N": [[1.589, 8.501, 3.513], [0.232, 5.991, 3.381], [6.919, 8.893, 3.917], [8.347, 4.828, 4.095], [7.869, 10.143, 6.077], [9.682, 3.914, 9.678], [9.886, 9.733, 3.906], [3.148, 1.942, 7.042], [0.116, 3.473, 4.446], [2.365, 1.727, 4.244], [0.753, 0.47, 2.159], [0.772, 1.908, 6.495], [9.277, 3.845, 6.747], [5.525, 8.805, 6.349], [1.562, 10.257, 10.348], [4.038, 1.473, 9.707], [5.159, 8.303, 1.648], [2.604, 7.538, 0.368], [3.061, 7.204, 5.615], [1.487, 4.937, 0.086], [9.276, 4.059, 1.896], [5.347, 6.747, 4.321], [4.857, 5.945, 7.119], [3.608, 5.702, 2.195], [8.525, 2.069, 5.264], [3.957, 3.615, 0.763], [8.054, 1.993, 0.444], [6.545, 4.362, 5.85], [1.789, 3.29, 2.382], [6.411, 3.922, 2.072]], "O": [[0.218, 8.779, 1.373], [5.219, 3.343, 8.085], [9.667, 0.006, 10.713], [4.535, 9.388, 10.071], [0.607, 7.635, 9.756], [2.894, 4.495, 4.582], [4.183, 9.182, 3.871], [10.21, 10.217, 6.913], [5.456, 1.391, 1.411], [3.04, 1.12, 1.335], [1.383, 10.227, 5.408], [5.36, 0.585, 7.633], [8.293, 0.597, 8.63], [0.18, 2.306, 0.318], [3.508, 10.445, 5.927], [6.817, 7.846, 10.441], [1.539, 2.889, 8.979], [1.898, 4.466, 6.954], [7.62, 0.73, 3.206], [2.527, 6.371, 8.612], [9.112, 6.789, 10.668], [8.331, 8.811, 1.572], [5.089, 5.977, 0.294], [9.765, 6.067, 8.092], [7.532, 6.348, 1.974], [7.335, 4.851, 8.381], [5.867, 0.755, 5.142], [8.749, 8.761, 8.439], [0.048, 7.908, 5.616], [6.881, 10.38, 0.021], [7.676, 7.216, 5.902]], "Si": [[7.801, 4.81, 2.399], [8.734, 10.119, 7.599], [5.881, 9.078, 0.171], [0.599, 7.314, 4.189], [5.077, 4.712, 1.351], [5.434, 8.345, 3.355], [0.388, 0.541, 0.464], [4.245, 1.976, 0.57], [1.825, 2.939, 7.382], [8.163, 0.531, 10.27], [8.027, 3.702, 5.545], [9.265, 3.136, 0.445], [2.243, 0.984, 5.836], [1.29, 8.658, 0.18], [4.089, 7.068, 1.089], [7.975, 7.446, 0.814], [10.154, 2.665, 5.821], [10.586, 9.56, 5.486], [1.831, 6.443, 9.99], [2.032, 1.55, 2.564], [5.116, 10.495, 6.253], [8.975, 4.686, 8.224], [2.557, 4.408, 1.385], [0.622, 3.664, 9.999], [10.037, 4.612, 3.451], [1.823, 3.398, 4.115], [7.491, 0.758, 4.947], [5.971, 4.654, 7.431], [4.782, 7.264, 6.034], [0.475, 9.589, 2.783], [4.483, 1.888, 8.118], [7.092, 8.687, 5.598]]}}, "structure_relaxed_by_dft": {"cubic_cell_side_angstrom": 10.705, "positions_angstrom": {"Al": [[2.77, 8.988, 4.873], [3.6, 5.971, 4.094], [8.24, 9.671, 3.005], [6.959, 5.913, 4.932], [2.934, 5.829, 7.038], [9.566, 7.399, 9.094], [6.926, 1.998, 1.937], [3.298, 10.613, 10.158]], "N": [[1.585, 8.479, 3.502], [0.227, 5.976, 3.363], [6.912, 8.89, 3.92], [8.326, 4.811, 4.091], [7.872, 10.126, 6.065], [9.67, 3.894, 9.642], [9.868, 9.715, 3.894], [3.168, 1.935, 7.029], [0.124, 3.458, 4.433], [2.384, 1.705, 4.224], [0.759, 0.464, 2.152], [0.791, 1.895, 6.476], [9.258, 3.825, 6.744], [5.537, 8.788, 6.355], [1.527, 10.247, 10.303], [4.055, 1.473, 9.693], [5.157, 8.288, 1.652], [2.586, 7.529, 0.367], [3.06, 7.187, 5.617], [1.475, 4.929, 0.085], [9.258, 4.05, 1.891], [5.344, 6.734, 4.325], [4.841, 5.933, 7.118], [3.598, 5.7, 2.2], [8.513, 2.059, 5.257], [3.948, 3.625, 0.751], [8.012, 2.012, 0.428], [6.526, 4.345, 5.855], [1.809, 3.271, 2.373], [6.399, 3.922, 2.066]], "O": [[0.205, 8.767, 1.363], [5.231, 3.344, 8.11], [9.621, 0.011, 0.016], [4.488, 9.374, 10.084], [0.593, 7.628, 9.725], [2.908, 4.472, 4.581], [4.167, 9.156, 3.87], [10.207, 10.223, 6.909], [5.43, 1.398, 1.454], [3.028, 1.102, 1.276], [1.39, 10.199, 5.403], [5.391, 0.593, 7.622], [8.287, 0.62, 8.613], [0.172, 2.299, 0.321], [3.51, 10.41, 5.941], [6.792, 7.838, 10.395], [1.545, 2.861, 8.972], [1.881, 4.45, 6.948], [7.612, 0.734, 3.183], [2.52, 6.364, 8.599], [9.083, 6.764, 10.627], [8.297, 8.802, 1.551], [5.075, 5.98, 0.29], [9.784, 6.058, 8.071], [7.516, 6.343, 1.955], [7.336, 4.874, 8.364], [5.862, 0.747, 5.127], [8.741, 8.761, 8.429], [0.044, 7.894, 5.608], [6.849, 10.372, 0.008], [7.67, 7.187, 5.889]], "Si": [[7.786, 4.81, 2.395], [8.727, 10.119, 7.588], [5.855, 9.066, 0.171], [0.583, 7.302, 4.172], [5.068, 4.714, 1.347], [5.431, 8.331, 3.359], [0.373, 0.532, 0.462], [4.259, 1.994, 0.564], [1.84, 2.918, 7.374], [8.131, 0.544, 10.252], [8.005, 3.685, 5.547], [9.234, 3.139, 0.434], [2.261, 0.972, 5.821], [1.277, 8.654, 0.166], [4.071, 7.068, 1.092], [7.95, 7.436, 0.789], [10.149, 2.657, 5.812], [10.563, 9.551, 5.477], [1.815, 6.433, 9.975], [2.043, 1.536, 2.545], [5.122, 10.474, 6.254], [8.974, 4.685, 8.202], [2.548, 4.409, 1.382], [0.624, 3.647, 9.98], [10.023, 4.595, 3.447], [1.833, 3.376, 4.107], [7.489, 0.751, 4.933], [5.959, 4.655, 7.436], [4.778, 7.259, 6.043], [0.478, 9.57, 2.777], [4.498, 1.884, 8.11], [7.101, 8.665, 5.596]]}}, "run_times": ["melt and quench on the learned potential PET-MAD-S 1.6 (with VASP's single points, to correct its pressure), 6 runs (96 to 101 atoms): 2,776 to 7,513 s each on 4 vCPUs (AMD EPYC, Intel Xeon).", "r²SCAN+rVV10 relaxation in VASP, 6 runs (96 to 101 atoms): 193 to 809 s each on 16 vCPUs (AMD EPYC, Intel Xeon).", "r²SCAN response to a field in VASP, 4 runs (96 to 101 atoms): 848 to 1,297 s each on 16 vCPUs (AMD EPYC, Intel Xeon).", "r²SCAN+rVV10 force constants in VASP, 4 runs (96 to 101 atoms): 425 to 759 s each on 16 vCPUs (AMD EPYC, Intel Xeon).", "r²SCAN+rVV10 elastic constants in VASP, 6 runs (96 to 101 atoms): 558 to 808 s each on 16 vCPUs (AMD EPYC, Intel Xeon).", "HSE06 levels in VASP, 4 runs (96 to 101 atoms): 88 to 114 s each on 16 vCPUs (AMD EPYC, Intel Xeon).", "r²SCAN optical spectrum in VASP, 4 runs (96 to 101 atoms): 399 to 580 s each on 16 vCPUs (AMD EPYC)."]}